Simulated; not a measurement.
{"formula": "BiGaO3", "space_group": "Pcca", "property": "core-level binding energy in X-ray photoemission", "of": {"line": "Bi 4f7/2"}, "method": {"name": "HSE06 without the valence electrons' spin–orbit coupling, with a core electron taken out of one atom in a supercell of 80 atoms, and the valence electrons relaxed (ΔSCF)", "program": "dft", "known_error": "In our tests without moments, this calculation in HSE06 put 15 measured lines of elements past Ti too low by 0.4 to 2.8 eV, so only differences between one element's crystals should be set against measurements."}, "notes": ["The hole leaves the supercell charged. The DFT code adds 0.42 eV for its periodic images, with the electrons' permittivity of 4.5 to 5.1 that it gives in r²SCAN.", "Counted from the valence band's top, an energy tells as much of that top as of the atom's charge, and a spectrum that is counted from the Fermi level would lie higher.", "The energies are the calculation's own, with no measured line to set their scale. In the supercell, the DFT code's search for a lower state of the electrons was off. Satellites, vibrations and surfaces are left out.", "The remaining notes are on the crystal's structure and ground state.", "The measured crystal that matches it was made under high pressure, and may be only metastable at normal pressure.", "With spin–orbit coupling a gap in r²SCAN is usually too narrow, so it needn't be nearer the real one than the gap without."], "caution": "The crystal's structure or ground state is in some doubt; see the notes after the results.", "values": {"binding_energy_from_the_valence_band_top_eV": 155.67, "counted_from": "the valence band's top"}, "structure": {"cell": {"a": 5.432, "b": 5.141, "c": 9.967}, "sites": [["Bi", "4d", 0.25, 0, 0.1106], ["Ga", "4e", 0.25, 0.5, 0.3574], ["O", "4c", 0, 0.3625, 0.25], ["O", "8f", 0.0972, 0.2311, 0.9479]], "relaxed_in": "r²SCAN", "starting_structure": "a measured one from the Crystallography Open Database"}, "ground_state": {"method": "r²SCAN", "program": "dft", "energy_above_hull_meV_per_atom": 16, "magnetic_order": "none"}, "notes_on_the_results": {"notes": ["The same calculation in plain r²SCAN gives 157.37 eV. Part of that difference is the core's own, and alike in all of the element's crystals.", "The energies include +0.06 eV, by which a finer search of the k-points moves their zero in the ground state's own functional.", "The remaining notes are on the crystal's structure and ground state.", "Only estimates put some other structures of this formula higher, so one may still be lower. They rest partly on a stored DFT result in the DFT code's r²SCAN+rVV10, shifted by a fit to the scale of the DFT code's r²SCAN, and partly on a structure that a learned potential relaxed, and DFT didn't.", "Without spin–orbit coupling, a wide gap in r²SCAN of an oxide of Bi is typically within about 10% of the measured edge of absorption."]}, "run_times": {"this_property": ["HSE06 single point (20 atoms, 16 k-points): 31 s on 16 vCPUs (AMD EPYC).", "r²SCAN DFPT permittivity and Born charges with their ground state (20 atoms, 64 k-points, 240-point k-mesh for the field's response in a reduced basis): 2.8 min on 16 vCPUs (AMD EPYC).", "pydefect, image-charge correction: 2 s on 4 vCPUs (Intel Xeon).", "HSE06 ΔSCF core-level binding energy from a ground state and a spin-polarised core-hole run (80 atoms, 4 k-points): 14 min on 32 vCPUs (AMD EPYC).", "r²SCAN single point (20 atoms, 16 k-points): 5 s on 4 vCPUs (AMD EPYC).", "r²SCAN ΔSCF core-level binding energy from a ground state and a spin-polarised core-hole run (80 atoms, 4 k-points): 46 s on 16 vCPUs (AMD EPYC).", "Together these used 8.7 vCPU-hours."]}}